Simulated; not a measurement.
{"formula": "LiF", "space_group": "Fm-3m", "property": "the optical frequencies, with the atoms that move in each", "method": {"name": "lattice dynamics at Γ, starting from the crystal as relaxed in vdW-DF2", "program": "VASP 6.6.1", "run_in": "vdW-DF2", "as_run": ["VASP calculated the vibrations at Γ from displacements in vdW-DF2, for the relaxed crystal."], "in_general": "The harmonic frequencies at the zone centre of the primitive cell are calculated in the ground state's own method and magnetic order, for a metal or an insulator. They leave out the longitudinal shift, anharmonicity and the rest of the zone, so they can't show that a crystal is stable. Against 15 or more crystals' measurements, r²SCAN's and HSE06's highest frequency was typically 2 or 3% off, more if soft. Our DFT code gives the force constants, or VASP the forces on displaced atoms, from which our own scripts take them. The scripts impose the crystal's symmetry and the acoustic sum rule, and find the modes."}, "notes": ["VASP calculated the vibrations at Γ from displacements in vdW-DF2, for the relaxed crystal."], "values": {"lowest_optical_vibration_at_Γ_in_cm⁻¹": 266, "highest_vibration_at_Γ_without_the_longitudinal_shift_in_cm⁻¹": 266}, "structure": {"cell": {"a": 4.074}, "sites": [["Li", "4a", 0, 0, 0], ["F", "4b", 0.5, 0.5, 0.5]], "relaxed_in": "vdW-DF2", "starting_structure": "a measured one from the Crystallography Open Database"}, "notes_on_the_results": {"notes": ["Optical vibrations at Γ in cm⁻¹: 266 (×3). Its kinetic energy is 73% Li and 27% F. In a polar crystal these are the transverse frequencies.", "Each element's frequency in cm⁻¹, if one of its atoms moved in every primitive cell, all in step, with the other atoms held, as a root mean square over sites and directions: Li 228 and F 138. That leaves out the forces between an atom and its own copies, the nearest 2.9 Å away, so an atom that moved alone could be far faster. The root mean square of all the frequencies at Γ, with the three acoustic ones as zero, is 188 cm⁻¹."]}, "run_times": {"this_calculation": ["VASP, vdW-DF2 forces in one displaced cell for Γ phonons, 2 runs (2 atoms, 8×8×8 k-mesh): 9 to 11 s each on 16 vCPUs."]}}